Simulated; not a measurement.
{"formula": "Ti2W4Al3C3", "space_group": "C2/c", "property": "plasma frequency and Fermi velocity", "method": {"name": "r²SCAN", "program": "The DFT code and BoltzTraP2 26.3.1", "known_error": "In our tests on 28 metals, its plasma frequencies missed the measured ones by 13% in the median and were mostly too high, most of all in the magnets Fe and FeSn, at 1.7 and 2.6 times the measured."}, "notes": ["BoltzTraP2 interpolated the bands from 3984 irreducible k-points. The sums over the Fermi surface are at 300 K, without spin–orbit coupling. The plasma frequency is Drude's, unscreened. All electrons are taken to have one mean free path λ, which isn't calculated. Correlations that make electrons heavier are left out."], "values": {"plasma_frequency_eV": 3.14, "rms_fermi_velocity_1e5_m_per_s": 3.45, "resistivity_times_mean_free_path_1e-16_ohm_m2": 18.5, "lowest_plasma_frequency_eV": 2.08, "highest_plasma_frequency_eV": 3.7, "resistivity_times_mean_free_path_along_best_axis_1e-16_ohm_m2": 14.1, "resistivity_times_mean_free_path_along_worst_axis_1e-16_ohm_m2": 37.1}, "structure": {"cell": {"a": 8.991, "b": 5.2, "c": 13.917, "beta": 102.45}, "sites": [["Ti", "8f", 0.053, 0.0834, 0.908], ["W", "8f", 0.1117, 0.4158, 0.0871], ["W", "8f", 0.2218, 0.4171, 0.4129], ["Al", "4e", 0, 0.5654, 0.25], ["Al", "8f", 0.1756, 0.092, 0.2501], ["C", "4c", 0.25, 0.25, 0], ["C", "8f", 0.082, 0.2455, 0.5]], "relaxed_in": "r²SCAN", "starting_structure": "a calculated one from the Open Quantum Materials Database"}, "ground_state": {"method": "r²SCAN", "program": "dft", "energy_above_hull_meV_per_atom": 90, "magnetic_order": "none"}, "notes_on_the_results": {"notes": ["The plasma frequency is 3.70 eV along a, 3.40 along b and 2.08 normal to the ab plane, with a root mean square of 3.14. On their own k-mesh, these sums have 0.42 states per eV and atom at the Fermi level.", "The resistivity times λ is 14.1 × 10⁻¹⁶ Ω m² at 2° from a, 15.6 along b and 37.1 at 2° from the normal to the ab plane, with a harmonic mean of 18.5."]}, "run_times": {"this_property": ["r²SCAN single point with band energies, 13 runs (24 atoms, 160 k-points): from 19 s (bands at 70 k-points) to 2.6 min (bands at 996 k-points) on 16 vCPUs, summing to 15 min.", "BoltzTraP2, band interpolation and Boltzmann transport, 4 runs (24 atoms, 11 bands): from 3 s (70 irreducible k-points) to 12 s (1,469 irreducible k-points) on 4 vCPUs (AMD EPYC), summing to 23 s.", "BoltzTraP2, band interpolation and Boltzmann transport (24 atoms, 11 bands, 3,984 irreducible k-points): 79 s on 32 vCPUs (AMD EPYC).", "Together these used 4.6 vCPU-hours."]}}